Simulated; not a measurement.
{"formula": "GaBr2", "space_group": "Pnna", "property": "band gap under pressure", "method": {"name": "r²SCAN+rVV10, from cells of slightly less and more volume with the shape and atoms relaxed, at 0 K", "program": "dft", "known_error": "In our tests of r²SCAN on nine mostly stiff crystals without moments, the gap's dE/d ln V was on average 1.0 eV from the measured one and its dE/dP 7 meV per GPa, though a soft crystal's error per GPa can be many times that."}, "notes": ["The remaining notes are on the crystal's structure and ground state.", "The gap of a halide in r²SCAN+rVV10 is typically 25 to 35% too narrow, by our tests."], "caution": "The crystal's structure or ground state is in some doubt; see the notes after the results.", "values": {"gap_slope_with_pressure_meV_per_GPa": -325, "gap_slope_with_log_volume_eV": 4.53, "least_direct_gap_slope_with_log_volume_eV": 4.68, "hydrostatic_bulk_modulus_GPa": 13.9}, "structure": {"cell": {"a": 7.51, "b": 9.819, "c": 9.962}, "sites": [["Ga", "4c", 0.25, 0, 0.1808], ["Ga", "4d", 0.6422, 0.25, 0.25], ["Br", "8e", 0.0013, 0.0458, 0.3153], ["Br", "8e", 0.1635, 0.6859, 0.4512]], "relaxed_in": "r²SCAN+rVV10", "starting_structure": "a calculated one from the Materials Project"}, "ground_state": {"method": "r²SCAN+rVV10", "program": "dft", "energy_above_hull_meV_per_atom": 21, "band_gap_eV": 3.12, "magnetic_order": "none"}, "notes_on_the_results": {"notes": ["With 2% less and more volume (steps of 0.02 in ln V), and the shape and atoms relaxed, the pressure changes by +0.30 and −0.25 GPa, which is a bulk modulus of 13.9 GPa. Each 1% of volume changes a by 0.28%, b by 0.37% and c by 0.36%.", "The r²SCAN+rVV10 gap changes by −94 meV when squeezed and by +88 meV when stretched, so dE/d ln V is 4.53 eV and dE/dP is −325.0 meV per GPa.", "The least direct gap changes by −97 meV when squeezed and by +91 meV when stretched, so its dE/d ln V is 4.68 eV and its dE/dP is −335.8 meV per GPa.", "The remaining notes are on the crystal's structure and ground state.", "The crystal lies 21 meV per atom above another structure of this formula, one from Alexandria in space group C2/m."]}, "run_times": {"this_property": ["r²SCAN+rVV10 relaxation in a fixed cell, 6 runs (24 atoms, 54 k-points): from 17 s (1 step) to 49 s (5 steps) on 16 vCPUs (Intel Xeon), summing to 3.2 min.", "r²SCAN+rVV10 single point with band energies, 3 runs (24 atoms, 3×3×3 k-mesh): from 7 s (bands at 20 k-points) to 18 s (bands at 49 k-points) on 16 vCPUs (AMD EPYC), summing to 39 s.", "Together these used 61 vCPU-minutes."]}}